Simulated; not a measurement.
{"formula": "CsCrCl3", "space_group": "C2/c", "property": "lattice thermal conductivity", "of": {"temperature_K": 300}, "method": {"name": "the phonons' Boltzmann equation with three-phonon, four-phonon and isotope scattering but none by spins, and wave-like tunnelling between branches, on forces from r²SCAN+U+rVV10", "program": "The DFT code, phono3py 4.13 and FourPhonon 1.3, with our own scripts for the force constants", "known_error": "In our test of r²SCAN near 300 K on 7 crystals with such strongly damped phonons, it was typically a factor of 1.4 from the measured value, and mostly too low. None of those was a metal or a magnet, or held hydrogen."}, "notes": ["The crystal is taken as perfectly ordered, and any mixing of its elements on one kind of site, as in a solid solution, would usually lower the conductivity, and greatly if their masses differ widely.", "The conductivity is a mean over directions, for the perfect lattice as it is at 0 K, whether or not that survives to this temperature.", "The force constants were fitted to the forces in 142 randomly displaced supercells, with Born charges found by perturbation theory with PBEsol+U, on the crystal as relaxed in that, with a U of 2.8 eV on Cr.", "The forces are those of the antiferromagnetic state that was calculated, at 0 K. Heat that the spins carry is left out, and so is their scattering of phonons. That scattering would lower the lattice's part, above all where the spins are disordered. In our test at 300 K, MnF₂, MnO and MnTe, and NiO and Fe₂O₃ with a U, came out at 0.7 to 1.4 times their measured conductivities, but Cr₂O₃ at 3.4 times.", "The strongest bonds set the cubic forces' share, which says little of a loosely held atom.", "The carriers' medians are weighted by the heat that each mode carries, and that of the free path needn't be the product of the other two. These medians follow whichever modes still carry the heat, so more scattering can raise them.", "The carriers' speed along a direction is only its part that way, and the figures that name no direction are of the mean.", "Branches are counted from the lowest at each wavevector.", "The phonons' mesh has 990 wavevectors, and a listed mode's share of the heat is that of all its equivalent wavevectors together. The modes nearest Γ also stand for the longer waves that the mesh misses, so their shares, and those of the lowest frequencies, depend on the mesh. The four-phonon rates are sampled at random, so the lifetime and share of a mode that is scattered mostly that way can be far off.", "Tunnelling between branches is in the conductivity, and is left out of the shares of the heat and of the medians.", "An element's sites are numbered in the order in which the structure lists them.", "The heat capacity and the diffusivity too are the vibrations' alone.", "Wavevectors q are in the reciprocal axes of the conventional cell. After ≡ comes the shortest equivalent one.", "The remaining notes are on the crystal's structure and ground state.", "In our tests on five chlorides and bromides, the gap in r²SCAN with a U was up to 1.5 eV too narrow.", "r²SCAN+U+rVV10 can choose the wrong magnetic order, or give one to a crystal that really has none.", "With a U, an order of the d orbitals can distort a crystal far more than it really does."], "caution": "Some of these results are doubtful; see the notes after them.", "structure": {"cell": {"a": 7.249, "b": 12.277, "c": 6.157, "beta": 92.75}, "sites": [["Cs", "4e", 0, 0.3367, 0.25], ["Cr", "4a", 0, 0, 0], ["Cl", "4e", 0, 0.8464, 0.25], ["Cl", "8f", 0.2431, 0.0842, 0.2181]], "relaxed_in": "r²SCAN+U+rVV10 (U = 1 eV on Cr)", "starting_structure": "a calculated one from the Materials Project"}, "values": {"conductivity_W_per_m_K": 0.8, "conductivity_by_axis_W_per_m_K": {"a": 0.65, "b": 0.58, "c": 1.2}, "isotopically_pure_conductivity_W_per_m_K": 0.81, "conductivity_in_100_nm_grains_W_per_m_K": 0.71, "conductivity_by_axis_within_one_100_nm_grain_W_per_m_K": {"a": 0.55, "b": 0.5, "c": 1.1}, "frequency_below_which_heat_is_carried_in_100_nm_grains_cm-1": {"50%": 40, "90%": 129}, "percent_of_heat_by_the_lowest_three_branches_in_100_nm_grains": 53, "lattice_thermal_diffusivity_mm2_per_s": 0.56, "isochoric_heat_capacity_MJ_per_m3_K": 1.44, "heat_carriers": {"median_free_path_nm": 6.3, "median_speed_km_per_s": 1.8, "median_lifetime_ps": 3.6, "percent_of_heat_capacity_that_carries_half_the_heat": 2.0}, "heat_carriers_along_the_best_direction": {"median_speed_km_per_s": 1.6, "median_lifetime_ps": 2.2, "percent_of_heat_capacity_that_carries_half_the_heat": 2.2}, "heat_carriers_along_the_worst_direction": {"median_speed_km_per_s": 1.4, "median_lifetime_ps": 5.5, "percent_of_heat_capacity_that_carries_half_the_heat": 0.42}, "frequency_below_which_heat_is_carried_cm-1": {"50%": 35, "90%": 118}, "percent_of_heat_by_frequency_cm-1": {"0 to 25": 35, "25 to 50": 28, "50 to 75": 17, "75 to 100": 5, "100 to 125": 7, "125 to 150": 3, "150 to 175": 1, "175 to 200": 0, "200 to 225": 0, "225 to 250": 0, "over 250": 5}, "percent_of_heat_by_branch": {"1": 19, "2": 20, "3": 20, "4": 4, "5": 6, "6": 3, "7 to 30": 28}, "modes_that_carry_the_most_heat": [{"branch": 3, "at": "q = (1/9, 0, 0)", "equivalent_wavevectors": 2, "frequency_cm-1": 16, "speed_km_per_s": 3.1, "lifetime_ps": 31, "percent_of_heat": 2.5}, {"branch": 3, "at": "q = (0, 1/5, 0)", "equivalent_wavevectors": 2, "frequency_cm-1": 17, "speed_km_per_s": 3.2, "lifetime_ps": 24, "percent_of_heat": 2.2}, {"branch": 3, "at": "q = (1/9, 1/5, 0)", "equivalent_wavevectors": 4, "frequency_cm-1": 24, "speed_km_per_s": 3.1, "lifetime_ps": 11, "percent_of_heat": 1.6}, {"branch": 3, "at": "q = (0, 1/5, 1/11)", "equivalent_wavevectors": 4, "frequency_cm-1": 20, "speed_km_per_s": 2.7, "lifetime_ps": 13, "percent_of_heat": 1.4}, {"branch": 2, "at": "q = (1/9, 0, 0)", "equivalent_wavevectors": 2, "frequency_cm-1": 9, "speed_km_per_s": 1.9, "lifetime_ps": 39, "percent_of_heat": 1.1}, {"branch": 2, "at": "q = (0, 1/5, 0)", "equivalent_wavevectors": 2, "frequency_cm-1": 10, "speed_km_per_s": 1.8, "lifetime_ps": 35, "percent_of_heat": 1.1}, {"branch": 2, "at": "q = (1/9, 1/5, 0)", "equivalent_wavevectors": 4, "frequency_cm-1": 13, "speed_km_per_s": 1.8, "lifetime_ps": 22, "percent_of_heat": 1.1}, {"branch": 3, "at": "q = (0, 0, 1/11)", "equivalent_wavevectors": 2, "frequency_cm-1": 17, "speed_km_per_s": 3.3, "lifetime_ps": 12, "percent_of_heat": 1.0}], "heat_capacity_weighted_anharmonic_linewidth_percent_of_frequency": 5.6, "cubic_forces_at_classical_thermal_displacements_percent_of_harmonic": 25, "four_phonon_percent_of_heat_carrying_phonons_scattering": 17, "tunnelling_percent_of_conductivity": 17}, "ground_state": {"method": "r²SCAN+U+rVV10", "program": "dft", "energy_above_hull_meV_per_atom": 0, "magnetic_order": "antiferromagnetic"}, "notes_on_the_results": {"notes": ["The conductivity would be 20% higher without four-phonon scattering, and 2% lower in the relaxation-time approximation.", "Our own correction for the longest sound waves, which phono3py's mesh samples poorly, gives 8% of the conductivity.", "The grains' walls are taken to scatter every phonon. The conductivity in grains includes 0.14 W/(m K) of tunnelling, which was calculated again with the walls' scattering added to the modes' widths. The values by axis within one grain include tunnelling.", "Tunnelling isn't calculated again for the mean values without four-phonon scattering and with one isotope of each element, but is held at 0.14 W/(m K).", "By the fitted force constants, the lowest optical mode at Γ is 41 cm⁻¹, moving the atoms mostly along c, with 98% of its kinetic energy on Cs; and the lowest mode of the waves that double the cell, at the zone-boundary point q = (1, 0, 0) ≡ (0, 1, 0), is 23 cm⁻¹, moving the atoms mostly along c, with 46% of its kinetic energy on Cl (30% on Cl2 and 16% on Cl1), 31% on Cs and 23% on Cr. Under 40 cm⁻¹ the fit can be off by tens of cm⁻¹, and can hide a weak instability. A mode can be low because its atoms are heavy, so these shares needn't show which atom is held most loosely.", "At 300 K its phonons are strongly damped. Heat then also shifts their frequencies, which is left out, and can change the value by a third or more.", "A separate calculation of its harmonic spectrum, by frozen waves, found no imaginary mode at its own wavevectors.", "The remaining notes are on the crystal's structure and ground state.", "The crystal's relaxation began in space group P6_3/mmc with 10 atoms in the primitive cell, and didn't keep that symmetry."]}, "run_times": {"this_property": ["Drawing of randomly displaced supercells: 1 s on 4 vCPUs (AMD EPYC).", "r²SCAN+U+rVV10 single point, 146 runs (spin-polarised): from 9 s (30 atoms, 2×2×2 k-mesh) to 2.0 min (50 atoms, 9 k-points) on 16 vCPUs, summing to 82 min.", "PBEsol+U single point, 4 runs (10 atoms, spin-polarised): from 5 s (3×3×3 k-mesh, light settings) to 7 s (32 k-points) on 4 vCPUs (AMD EPYC), summing to 23 s.", "PBEsol+U single point (10 atoms, 126 k-points, spin-polarised): 18 s on 16 vCPUs (Intel Xeon).", "PBEsol+U search for the lowest filling of the orbitals, 2 runs (10 atoms, spin-polarised, light settings): 3 s (12 k-points) and 3 s (8 k-points) on 4 vCPUs (AMD EPYC).", "PBEsol+U relaxation (10 atoms, 32 k-points, spin-polarised, 6 steps): 11 s on 16 vCPUs (Intel Xeon).", "PBEsol+U single point with band energies, 2 runs (10 atoms, 126 k-points, spin-polarised): 9 s (bands at 63 k-points) and 26 s (bands at 131 k-points) on 16 vCPUs.", "PBEsol+U DFPT permittivity and Born charges with their ground state (10 atoms, 64 k-points, further k-points of its own for the field's response, spin-polarised): 66 s on 16 vCPUs (Intel Xeon).", "phono3py and FourPhonon, phonon Boltzmann transport with three-phonon scattering and randomly sampled four-phonon processes, after a fit of force constants to given forces (10 atoms, 990 three-phonon q-points): 4.0 min on 16 vCPUs (Intel Xeon).", "Together these used 23 vCPU-hours."]}}